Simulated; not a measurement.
{"formula": "Ca2Ag2In", "space_group": "Immm", "property": "optical response and colour of a metal", "method": {"name": "r²SCAN", "program": "dft", "known_error": "In our tests on 21 metals, its reflectance near 633 nm missed the measured one by 4 percentage points in the median, but by 19 to 28 in copper, TiN and AuAl₂, and in an earlier test by 38 in VN."}, "notes": ["The spectrum is that of independent particles, without local fields or spin–orbit coupling. The free electrons' damping isn't calculated, but taken as 0.1 eV. The transitions between bands are smeared by 0.1 eV, and their lifetimes, which would smooth peaks and dips, are left out.", "A reflectance is a flat surface's at normal incidence, and the colour is that of its mirror reflection in daylight. They and ε are means over polarisations. The film is free-standing and has that mean ε, and the sunlight is AM1.5G. The sphere is far smaller than the wavelength, and a value for a range is a mean over photon energy.", "r²SCAN puts the filled d bands of Ag too high, so any transitions from them begin too low, in a true metal by some tenths of an eV.", "The lowest plasmon is taken as the first energy at which ε₁ rises through zero with an ε₂ under 2, or under 5 if that zero is sharp. The strongest peak of energy loss can lie far higher."], "values": {"unscreened_plasma_energy_of_free_electrons_eV": 4.32, "least_unscreened_plasma_energy_over_polarisations_eV": 3.11, "polarisation_of_plasmon_and_onset": "along a", "lowest_plasmon_eV": 3.3, "interband_onset_eV": null, "width_of_clear_window_above_plasmon_eV": 0.0, "reflectance_percent": {"450 nm": 63, "550 nm": 70, "633 nm": 71, "650 nm": 72}, "permittivity_at_633_nm": {"ε1": -12, "ε2": 9.3}, "interband_ε2": {"0.5 eV": 55, "0.75 eV": 66, "1 eV": 41, "1.25 eV": 41, "1.5 eV": 20, "2 eV": 8.8, "3 eV": 3.5, "5 eV": 4.2}, "plasmonic_quality_−ε1/ε2_at_633_nm": 1.3, "colour_CIELAB": {"L*": 87, "a*": -1, "b*": 5, "C*": 5}, "sunlight_absorbed_by_an_opaque_piece_percent": 28, "daylight_through_a_10_nm_film_percent": 42, "width_of_hyperbolic_range_eV": 0.0, "absorption_of_a_small_sphere_in_water_um2_per_um3": {"400 to 700 nm": 37, "700 to 1350 nm": 4.1}, "mean_interband_ε2_from_800_to_2500_nm": 46}, "structure": {"cell": {"a": 4.648, "b": 6.039, "c": 8.98}, "sites": [["Ca", "4i", 0, 0, 0.2983], ["Ag", "4g", 0, 0.2726, 0], ["In", "2b", 0, 0.5, 0.5]], "relaxed_in": "r²SCAN", "starting_structure": "a guess, made by putting other elements into a known structure and scaling its cell"}, "ground_state": {"method": "r²SCAN", "program": "dft", "energy_above_hull_meV_per_atom": 0, "magnetic_order": "none"}, "notes_on_the_results": {"notes": ["The free electrons' plasma energy is 4.32 eV (5.7 along a, 3.8 along b and 3.1 along c). The plasmon is given for light polarised along a, where the crystal conducts best. With the transitions between bands, the lowest plasmon lies at 3.30 eV, where that polarisation's ε₁ rises through zero and ε₂, with the free electrons' part, is 2.1. With such a loss a zero counts only if its width is under a fifth of its energy, and this one's width is 0.33 eV. By axis, the lowest plasmons are: 3.30 eV along a, none under 8 eV (a zero at 0.44 eV is too damped) along b and none under 8 eV (a zero at 0.33 eV is too damped) along c.", "Up to 8 eV, the mean ε₂ of the transitions between bands has local peaks of 70 at 0.7 eV and 4.7 at 4.7 eV. For light polarised along a, the ε₂ of the transitions between bands is already over 1 at 0.3 eV, the lowest energy that is looked at, so no onset is given. It is over 1 at the plasmon, so no clear window, in which it would stay under 1, opens there.", "At 633 nm, by axis, ε is −14 + 6.6i along a, −19 + 11i along b and −3.6 + 10i along c. Depending on the polarisation, it reflects 82% along a, 81% along b and 51% along c, a contrast of 30 points by the unrounded values.", "Between 0.5 and 5 eV, a small sphere of it in water absorbs with its most prominent peak at 3.45 eV, where its cross-section for each volume is 95 μm² per μm³ and ε is −3.4 + 2.1i for the polarisation that absorbs most. The sphere's plasmon needs ε₁ near −3.5 and a small ε₂.", "From 3.31 eV to 4.84 eV, ε₁ is negative for one polarisation and positive for another, and that is the widest of several such stretches. But to count as hyperbolic it has to be larger in size than ε₂ in both, and no such range is 0.05 eV wide. Within that stretch it comes nearest at 3.40 eV, where ε is 1.0 + 3.1i along a, −3.8 + 2.1i along b and −1.2 + 3.6i along c."]}, "run_times": {"this_property": ["r²SCAN single point with independent-particle optics (5 atoms, 576 k-points, 288-point k-mesh for the optics, 82 bands, k·p interpolation between the k-points): 62 s on 4 vCPUs (Intel Xeon)."]}}